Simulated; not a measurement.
{"formula": "CsTlNpSe3", "space_group": "P2_1/m", "property": "orbital make-up of the electronic states", "method": {"name": "r²SCAN+rVV10, with Löwdin's projections of the states", "program": "our DFT code", "known_error": "In our tests on 61 crystals, our DFT code and VASP agreed within 0.05 eV on a centre and 1 point on a share nine times in ten, but another choice of orbitals often changes a share by 10 to 60% of itself, and typically moves a centre by 0.1 eV, or by 0.3 for an early metal's d and 0.7 for a metal's p."}, "notes": ["Our DFT code projects the states on free atoms' orbitals, made orthogonal by Löwdin's method, and our own script averages over energy, so counts and shares are approximate.", "A shell's centre is the mean energy of the middle 80% of its filled states, over all its element's atoms, and its marks are the means around their 10% and 90% points. Its count includes its share of the bonds, so a formally empty shell has one too.", "Energies are from the valence-band top, and states are counted down to −12 eV, or −17 for Cs 5p, Tl 6s, Tl 6p, Np 6d and Se 4p. A shell may have gaps between its marks, so its centre is a mean and needn't be a level. Weight in a distant band can pull a mark far out, and the centre too.", "In reality the 5f states of Np are much changed by spin–orbit coupling and by correlation, which are left out, so their figures are only a rough guide.", "The shares of the highest filled and the lowest empty state are means over any states that are degenerate with them. Those within 0.3 eV can differ, since a flatter band nearby can outweigh that state.", "The rest of the states lies in shells that aren't named, such as most elements' outer s, or in no orbital, as between the atoms. Most metals' empty p shells aren't projected on, so their neighbours' counts and shares take in part of that weight.", "The empty d shell of Cs isn't projected on, so the other atoms' shares take in part of that weight.", "The d shell of Np is wide enough to take in part of the neighbours' states, so its weight in the filled states can be too high.", "These states are calculated without spin–orbit coupling, which would split Cs 5p, Se 4p and Tl 6p.", "The remaining notes are on the crystal's structure and ground state.", "A partly filled 5f shell has several states in r²SCAN, and a calculation can end in one that is up to 0.1 eV per atom above the lowest, with another gap and another ranking of the magnetic orders.", "The ground state's moments on neptunium are the spins alone, without the orbital moments that spin–orbit coupling brings. The real moments on neptunium, and their order, may be quite different, or they may vanish.", "r²SCAN puts the filled 5f levels of neptunium too high and the empty ones too low, so the real gap may be much wider than r²SCAN's.", "r²SCAN+rVV10 can choose the wrong magnetic order, or give one to a crystal that really has none."], "caution": "The crystal's structure or ground state is in some doubt; see the notes after the results.", "values": {"filled_shells": {"Cs 5p": {"electrons_per_atom": 5.9, "centre_eV": -8.42, "lower_mark_eV": -8.7, "upper_mark_eV": -8.2}, "Tl 6s": {"electrons_per_atom": 1.8, "centre_eV": -4.07, "lower_mark_eV": -5.2, "upper_mark_eV": -0.5}, "Tl 6p": {"electrons_per_atom": 1.1, "centre_eV": null, "lower_mark_eV": null, "upper_mark_eV": -0.6}, "Np 6d": {"electrons_per_atom": 2.3, "centre_eV": null, "lower_mark_eV": null, "upper_mark_eV": -1.0}, "Np 5f": {"electrons_per_atom": 3.9, "centre_eV": -0.89, "lower_mark_eV": -1.8, "upper_mark_eV": -0.3}, "Se 4p": {"electrons_per_atom": 4.6, "centre_eV": -1.76, "lower_mark_eV": -3.4, "upper_mark_eV": -0.6}}, "shares_within_0.3_eV_of_the_valence_band_top_percent": {"Se 4p": 49, "Np 5f": 30, "Tl 6s": 10, "Np 6d": 4, "Tl 6p": 4, "the rest": 3}, "shares_within_0.3_eV_of_the_conduction_band_bottom_percent": {"Np 5f": 82, "Se 4p": 11, "Np 6d": 4, "Tl 6p": 1, "the rest": 2}, "shares_of_the_highest_filled_state_percent": {"Se 4p": 57, "Np 5f": 21, "Tl 6s": 11, "Tl 6p": 4, "Np 6d": 3, "the rest": 3}, "shares_of_the_lowest_empty_state_percent": {"Np 5f": 91, "Se 4p": 4, "Np 6d": 2, "Tl 6p": 2, "the rest": 2}}, "structure": {"cell": {"a": 8.942, "b": 4.282, "c": 10.433, "beta": 97.1}, "sites": [["Cs", "2e", 0.0899, 0.25, 0.1854], ["Tl", "2e", 0.752, 0.25, 0.5054], ["Np", "2e", 0.4134, 0.25, 0.8276], ["Se", "2e", 0.1489, 0.25, 0.6701], ["Se", "2e", 0.4758, 0.25, 0.3107], ["Se", "2e", 0.6859, 0.25, 0.0121]], "relaxed_in": "r²SCAN+rVV10", "starting_structure": "a calculated one from the Alexandria database"}, "ground_state": {"method": "r²SCAN+rVV10", "program": "our DFT code", "energy_above_hull_meV_per_atom": 0, "magnetic_order": "antiferromagnetic", "kind_of_order_is_decided_in_this_method": false}, "notes_on_the_results": {"notes": ["Part of Tl 6p lies far down, among the s bands, which pull its lower mark down to −11.7 eV, and can pull its centre too, which comes out at −3.10 eV, so neither is given as a value.", "Part of Np 6d lies far down, among the s bands, which pull its lower mark down to −12.1 eV, and can pull its centre too, which comes out at −3.52 eV, so neither is given as a value.", "The highest energy at which Cs 5p holds most of the states is −8.14 eV, and the next band begins 3.00 eV above that.", "The remaining notes are on the crystal's structure and ground state.", "The magnetic order is undecided, since the lowest states are too close to rank with confidence.", "The gap depends on the order: in r²SCAN+rVV10 and on the same k-points, another state, with a net moment of 0.8 μB per formula unit, has a gap that is 0.08 eV narrower."]}, "run_times": {"this_property": ["Our DFT code, r²SCAN+rVV10 single point with density of states (24 atoms, 84 k-points, 273-point k-mesh for the density of states, spin-polarised): 20 min on 16 vCPUs (Intel Xeon)."]}}